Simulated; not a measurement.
{"formula": "Cu2Cd0.25Mg0.75SiSe4", "space_group": "Pmn2_1", "property": "random alloy", "of": {"alloy": "Cu2Cd1-xMgxSiSe4", "x": 0.75}, "method": {"name": "r²SCAN on a special quasirandom cell of 96 atoms, at 0 K and without the entropy of mixing; the gap is HSE06's without spin–orbit coupling, self-consistent on one k-point, plus what a dense mesh adds in the end members, and with degenerate band edges averaged", "program": "The DFT code, and icet 4.0 for the arrangement", "known_error": "In our tests on 80 compounds of Cu or Ag, HSE06 missed the measured gap by 0.35 eV on average, and was usually too narrow."}, "notes": ["The gap with spin–orbit coupling is HSE06's, less the 0.02 eV that the coupling takes from the end members' gaps in r²SCAN, in proportion.", "In our tests two codes' mixing energies differed by up to 1.3 meV per atom, which here would be 0.06 eV in the interaction parameter.", "The cell holds only 3 Cd atoms, so it is a rough stand-in for a random alloy, above all for the bowing.", "The distances are means over each shared site's 4 nearest atoms.", "The formation energy is relative to fcc Cu, hcp Cd, hcp Mg, diamond Si and trigonal Se."], "values": {"band_gap_eV": 1.95, "band_gap_with_spin_orbit_eV": 1.93, "gap_type": "direct", "valence_top_at": "Γ", "conduction_bottom_at": "Γ", "bowing_at_this_x_eV": 0.1, "end_members_gaps_in_this_structure_eV": {"Cu2CdSiSe4": 1.57, "Cu2MgSiSe4": 2.1}, "mixing_energy_meV_per_atom": 0.2, "interaction_parameter_eV_per_shared_site": 0.01, "formation_energy_eV_per_atom": -0.599, "density_g_per_cm3": 4.86, "volume_Å3_per_atom": 22.08, "volume_above_vegards_law_percent": 0.0, "mean_nearest_neighbour_distances_Å": {"Cd–Se": 2.66, "Mg–Se": 2.59}}, "structure": {"cell": {"a": 7.971, "b": 6.788, "c": 6.529}, "sites": [["Cu", "4b", 0.2521, 0.1765, 0], [{"Cd": 0.25, "Mg": 0.75}, "2a", 0, 0.6534, 0.0095], ["Si", "2a", 0, 0.3233, 0.5083], ["Se", "2a", 0, 0.3008, 0.1564], ["Se", "2a", 0, 0.6472, 0.6098], ["Se", "4b", 0.2305, 0.1587, 0.6328]], "relaxed_in": "r²SCAN", "starting_structure": "one between the relaxed Cu2CdSiSe4 and Cu2MgSiSe4, both begun in the structure of Cu2CdSiSe4, which is a calculated one from the Materials Project"}, "ground_state": {"method": "r²SCAN", "program": "dft", "energy_above_hull_meV_per_atom": 11}, "notes_on_the_results": {"notes": ["Among measured and predicted phases the hull is of Cu3SiSe4 (I-42m), Mg2SiSe4 (Pnma), Cu2CdSiSe4 (Pmn2_1) and Cu, and lies 11 meV per atom below the end members in this structure, from which the mixing energy is taken.", "The structure is the supercell's average, in Cu2CdSiSe4's symmetry, and the atoms lie up to 0.07 Å from its sites. A learned potential took the relaxation's first steps, and DFT finished it."]}, "run_times": {"this_property": ["r²SCAN single point, 3 runs (16 atoms): from 34 s (120 k-points) to 53 s (128 k-points) on 4 vCPUs (AMD EPYC), summing to 2.1 min.", "r²SCAN relaxation (16 atoms, 54 k-points, 5 steps): 16 s on 16 vCPUs (AMD EPYC).", "r²SCAN single point with band energies (16 atoms, 72 k-points, bands at 93 k-points): 30 s on 16 vCPUs (AMD EPYC).", "r²SCAN single point with band energies (16 atoms, 72 k-points, bands at 4 k-points): 37 s on 4 vCPUs (AMD EPYC).", "The learned potential PET-MAD, first guess at the structure, which DFT may not use (16 atoms): 10 s on 4 vCPUs (AMD EPYC).", "r²SCAN single point, 4 runs (16 atoms): from 29 s (48 k-points) to 40 s (120 k-points) on 4 vCPUs (AMD EPYC), summing to 2.3 min.", "r²SCAN relaxation (16 atoms, 36 k-points, 4 steps): 24 s on 4 vCPUs (AMD EPYC).", "r²SCAN relaxation (96 atoms, 2×2×2 k-mesh, 4 steps): 2.2 min on 16 vCPUs (AMD EPYC).", "r²SCAN single point with band energies, 2 runs: 15 s (16 atoms, 36 k-points, bands at 66 k-points) and 31 s (96 atoms, 1 k-point, bands at 2 k-points) on 16 vCPUs (AMD EPYC).", "r²SCAN single point with band energies, 3 runs (16 atoms): from 13 s (6 k-points, bands at 3 k-points) to 17 s (36 k-points, bands at 4 k-points) on 4 vCPUs (AMD EPYC), summing to 43 s.", "The learned potential PET-MAD, relaxations of the shaken end members, with the choice of their supercell (96 atoms): 62 s on 4 vCPUs (AMD EPYC).", "HSE06 single point with band energies, 4 runs (16 atoms, bands at 3 k-points): from 34 s (6 k-points) to 70 s (54 k-points) on 16 vCPUs (AMD EPYC), summing to 3.2 min.", "icet and the learned potential PET-MAD, search for a special quasirandom structure, and its relaxation to start DFT from (96 atoms): 39 s on 4 vCPUs (AMD EPYC).", "r²SCAN+SOC single point with band energies, 2 runs (16 atoms, 6 k-points, bands at 3 k-points): 38 to 39 s each on 4 vCPUs (AMD EPYC).", "HSE06 single point with unfolded bands (96 atoms, 1 k-point, bands at 2 k-points): 23 min on 32 vCPUs (AMD EPYC).", "Together these used 15 vCPU-hours.", "Its runs, timed or not, include those on its pure end members."]}}